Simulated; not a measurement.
{"material": "amorphous SiO₂/largely crystalline HfO₂ with an oxide layer of 50% Al and 50% Ge", "family": "dipole layers between amorphous silica and largely crystalline hafnia", "design": {"dopant": "Ge", "codopant": "Al", "share": 50}, "added_cations_1e14_per_cm2": {"Al": 3.63, "Ge": 3.63}, "method": "Learned potentials made this structure. NEP89 quenched the two films, and PET-MAD relaxed them, and then, with every mass set to 25 u, melted the middle of the stack at 5000 K, held it at 3200 K for 4.5 ps, cooled it to 1400 K in 9 ps and then to 100 K, and relaxed it. r²SCAN at 500 eV (PAW, Γ point, dipole correction) then relaxed it for up to 12 steps, towards 0.12 eV/Å. Atoms tagged 0 stayed where the potentials put them, and those tagged 2 moved as one body. The undoped stacks' and crystalline oxides' values were calculated beforehand in the DFT code, with the same PAW files. A threshold shift is the vacuum step of a blank, which is the same stack with a layer of HfO₂, less this stack's.", "check_against_measurements": "This method missed its check: for six elements, differences between mean shifts were 0.32 V off, where 0.25 was allowed and predicting no change gives 0.44. That supports a large change's direction, and not its size. The other quantities are unchecked. Measured with Al alone, in other stacks: +40 mV for each 10¹⁴/cm² (Suarez-Segovia et al., IEEE Electron Device Letters), and +0.12 V for 0.56 nm of its oxide (Zheng et al., IEEE Transactions on Electron Devices, 2022). No measured shift was compared for Ge.", "limits": "There is no silicon channel, gate metal or fixed charge, and the layer was put at the interface by hand. The potentials have no explicit long-range electrostatics. PET-MAD's energies favour large dipoles more than r²SCAN's do, so it probably exaggerates differences between layers. The slab's free faces can set its gap. The melt's height is fixed by an assumed volume for each oxide, which the added thickness mostly repeats.", "note": "This is one small glass. Its step scatters from glass to glass by 0.6 to 1.2 V, depending on the layer, so only the mean of many is a prediction. A state's shares are as the DFT code divides it among the atoms, and another division would give other shares.", "zero_of_the_shifts": "The blank only adds HfO₂ to HfO₂, which should shift nothing, yet its vacuum step lies 0.26 ± 0.05 V from that of the stack with no layer, for an unknown cause. So the zero of these shifts is unsure by about that much, and those from the blank were mostly more negative than the measured ones.", "threshold_shift_of_all_cells_V": {"mean": 0.237, "standard_error": 0.084, "cells": 124, "mean_from_the_stack_with_no_layer": 0.502}, "r2SCAN": {"vacuum_step_hafnia_less_silica_eV": -1.769, "slab_gap_eV": 4.066, "highest_filled_state_shares": {"O": 0.96, "Si": 0.01, "Hf": 0.01, "Ge": 0.01, "Al": 0.01}, "lowest_empty_state_shares": {"O": 0.55, "Si": 0.02, "Hf": 0.23, "Ge": 0.16, "Al": 0.04}, "threshold_shift_V": 0.743, "largest_force_left_eV_per_angstrom": 0.089, "dopants": {"Al": {"effective_coordination_number": 4.13, "oxygen_bond_angstrom": 1.781, "share_of_its_oxygens_on_Si": 0.24, "share_of_its_oxygens_on_Hf": 0.53}, "Ge": {"effective_coordination_number": 4.1, "oxygen_bond_angstrom": 1.779, "share_of_its_oxygens_on_Si": 0.38, "share_of_its_oxygens_on_Hf": 0.31}}, "Si_O_Si_bridges": 43, "oxygens_on_one_Si": 10, "O_O_bonds": 0}, "structure_from_the_learned_potentials": {"cell_angstrom": [10.5, 10.5, 29.0], "elements": "O Si O Si O O O O O O Si O Si O O O O Si O Si O O O Si O O Si O O O O Si Si Si O O Si O Si O O O O O O O Si Si Si O Si O Si Si O Si O O O O Si O Si Si O O O O O O Si O O Hf O O O O O O O Hf O O Hf O O Hf Hf Hf Hf O O O O O Hf O O O O O Hf O Hf Hf Hf O Hf O Hf Hf O O O Hf O Hf Hf O O O O Hf O O O O O O Hf O O Hf O O Hf O O Hf Hf O O O Ge O Al O Al O O O Ge Al Ge O Ge O O O O O Al O O O", "tags": "1000110001011011010110111001100111110001110011100010011110000100000001001121121222111222111222112121122121211221121121122122122221122211211222111111111111111111111111", "positions_angstrom": [[1.006, 3.844, 9.516], [8.499, 0.38, 6.547], [6.005, 5.307, 8.14], [9.253, 5.872, 7.082], [7.11, 1.982, 12.302], [6.812, 3.82, 10.211], [2.183, 1.842, 8.328], [8.112, 10.235, 7.99], [0.698, 2.908, 6.408], [6.268, 9.039, 9.558], [9.8, 2.844, 7.255], [10.12, 5.747, 10.541], [1.01, 2.244, 9.34], [5.594, 0.103, 7.521], [4.762, 3.682, 12.187], [9.315, 0.878, 11.299], [1.512, 9.627, 7.997], [6.752, 8.562, 11.047], [10.091, 1.973, 8.591], [9.432, 7.107, 9.976], [4.245, 4.12, 9.687], [7.318, 10.379, 5.535], [6.942, 0.99, 9.876], [3.879, 4.645, 11.176], [7.346, 9.837, 11.884], [7.854, 5.862, 6.25], [1.434, 7.113, 6.233], [1.036, 9.868, 12.008], [2.688, 8.605, 9.956], [1.994, 0.681, 5.968], [9.397, 4.352, 7.621], [1.567, 8.587, 11.161], [0.319, 0.808, 11.878], [0.757, 4.659, 10.87], [0.074, 3.854, 12.09], [5.438, 8.231, 11.965], [5.011, 2.874, 6.332], [5.503, 6.865, 6.032], [4.252, 7.87, 6.04], [8.029, 7.531, 10.744], [2.552, 7.833, 12.237], [1.235, 1.528, 10.742], [9.069, 6.907, 8.346], [4.816, 9.271, 5.324], [0.172, 8.117, 10.405], [4.464, 6.114, 11.408], [9.469, 0.423, 15.783], [2.5, 8.381, 8.388], [2.096, 2.129, 6.724], [8.59, 2.023, 6.525], [4.134, 7.331, 12.418], [5.71, 4.23, 5.751], [5.738, 3.947, 9.016], [0.546, 3.245, 13.496], [1.163, 3.847, 16.594], [7.694, 0.827, 11.334], [2.284, 4.896, 11.392], [1.685, 7.072, 7.852], [0.053, 6.23, 6.114], [9.991, 10.393, 6.241], [1.025, 9.971, 6.466], [7.508, 4.709, 12.864], [6.66, 10.376, 8.703], [6.28, 5.552, 6.538], [3.852, 8.416, 7.507], [5.303, 1.534, 5.45], [3.381, 3.003, 6.298], [5.571, 2.79, 7.877], [1.128, 8.597, 5.638], [8.911, 0.187, 14.271], [5.718, 0.02, 5.898], [2.946, 6.941, 5.547], [2.857, 4.924, 18.349], [8.294, 9.253, 18.432], [6.412, 9.167, 21.856], [6.345, 10.188, 18.18], [8.552, 9.672, 16.409], [6.41, 3.92, 21.857], [6.999, 8.143, 14.752], [8.163, 3.594, 23.668], [8.162, 8.845, 23.669], [4.66, 5.034, 22.151], [4.469, 2.554, 19.418], [1.315, 0.011, 20.075], [9.759, 1.546, 19.616], [9.911, 9.168, 21.853], [1.169, 1.152, 23.616], [8.161, 10.283, 22.143], [2.976, 7.405, 15.611], [2.889, 1.296, 19.578], [6.65, 6.811, 16.076], [9.914, 1.193, 21.662], [4.663, 1.152, 23.615], [2.909, 3.921, 21.858], [8.633, 5.697, 15.606], [9.976, 0.016, 18.406], [4.663, 10.282, 22.144], [4.497, 0.002, 19.925], [1.16, 3.592, 23.676], [1.157, 6.407, 15.573], [6.055, 2.395, 17.557], [6.412, 6.444, 21.666], [2.911, 7.698, 23.248], [8.192, 5.315, 20.001], [2.911, 2.445, 23.243], [4.763, 4.092, 18.036], [9.912, 2.447, 23.244], [3.058, 1.803, 15.865], [1.082, 9.125, 18.554], [1.157, 8.845, 23.67], [1.161, 5.032, 22.15], [9.857, 6.552, 19.57], [2.804, 10.478, 17.866], [2.914, 1.198, 21.656], [8.082, 0.072, 20.05], [2.947, 6.549, 19.559], [4.657, 3.592, 23.672], [6.596, 6.485, 19.506], [4.582, 9.131, 18.093], [9.915, 3.917, 21.857], [8.154, 1.155, 23.613], [1.073, 5.219, 20.027], [1.168, 6.404, 23.62], [1.16, 10.284, 22.142], [9.992, 7.991, 18.088], [2.916, 6.448, 21.663], [2.91, 9.172, 21.861], [9.911, 6.444, 21.666], [8.163, 6.404, 23.621], [8.19, 7.829, 19.923], [6.384, 1.357, 19.421], [6.41, 1.194, 21.657], [4.663, 8.841, 23.669], [6.412, 7.696, 23.248], [4.012, 4.372, 16.126], [8.078, 2.473, 19.402], [9.912, 7.7, 23.245], [2.65, 7.864, 17.86], [7.156, 7.659, 17.721], [6.41, 2.446, 23.241], [8.163, 5.034, 22.148], [4.662, 6.401, 23.625], [1.117, 2.544, 19.129], [4.783, 5.279, 19.957], [6.987, 1.997, 16.079], [6.958, 3.461, 15.171], [8.213, 4.368, 14.419], [9.958, 3.894, 14.572], [1.189, 4.229, 18.457], [2.01, 3.713, 14.0], [6.204, 5.383, 17.739], [6.34, 0.558, 15.347], [10.413, 5.274, 16.078], [2.261, 0.302, 16.071], [2.634, 3.45, 15.615], [0.506, 1.64, 13.277], [6.531, 3.601, 11.958], [2.699, 9.27, 15.388], [1.215, 7.742, 19.96], [4.105, 6.959, 14.002], [10.241, 5.254, 17.893], [0.542, 0.369, 16.056], [7.482, 9.798, 14.866], [4.826, 7.721, 16.551], [8.742, 1.76, 16.461], [4.757, 7.756, 19.46]]}, "structure_after_r2SCAN": {"cell_angstrom": [10.5, 10.5, 29.0], "elements": "O Si O Si O O O O O O Si O Si O O O O Si O Si O O O Si O O Si O O O O Si Si Si O O Si O Si O O O O O O O Si Si Si O Si O Si Si O Si O O O O Si O Si Si O O O O O O Si O O Hf O O O O O O O Hf O O Hf O O Hf Hf Hf Hf O O O O O Hf O O O O O Hf O Hf Hf Hf O Hf O Hf Hf O O O Hf O Hf Hf O O O O Hf O O O O O O Hf O O Hf O O Hf O O Hf Hf O O O Ge O Al O Al O O O Ge Al Ge O Ge O O O O O Al O O O", "tags": "1000110001011011010110111001100111110001110011100010011110000100000001001121121222111222111222112121122121211221121121122122122221122211211222111111111111111111111111", "positions_angstrom": [[1.022, 3.815, 9.508], [8.499, 0.38, 6.547], [6.005, 5.307, 8.14], [9.253, 5.872, 7.082], [7.153, 1.961, 12.287], [6.799, 3.818, 10.216], [2.183, 1.842, 8.328], [8.112, 10.235, 7.99], [0.698, 2.908, 6.408], [6.279, 9.018, 9.532], [9.8, 2.844, 7.255], [10.089, 5.698, 10.546], [1.007, 2.216, 9.335], [5.594, 0.103, 7.521], [4.711, 3.629, 12.162], [9.278, 0.722, 11.214], [1.512, 9.627, 7.997], [6.728, 8.511, 11.015], [10.091, 1.973, 8.591], [9.425, 7.068, 9.971], [4.219, 4.032, 9.647], [7.318, 10.379, 5.535], [6.901, 0.975, 9.887], [3.837, 4.568, 11.122], [7.248, 9.795, 11.892], [7.854, 5.862, 6.25], [1.434, 7.113, 6.233], [1.041, 9.773, 11.982], [2.705, 8.591, 9.954], [1.994, 0.681, 5.968], [9.397, 4.352, 7.621], [1.58, 8.502, 11.141], [0.273, 0.677, 11.808], [0.73, 4.611, 10.859], [0.022, 3.74, 12.02], [5.416, 8.134, 11.918], [5.011, 2.874, 6.332], [5.503, 6.865, 6.032], [4.252, 7.87, 6.04], [8.036, 7.515, 10.744], [2.548, 7.711, 12.2], [1.199, 1.456, 10.722], [9.069, 6.907, 8.346], [4.816, 9.271, 5.324], [0.194, 8.043, 10.375], [4.443, 6.048, 11.226], [9.437, -0.01, 15.62], [2.5, 8.381, 8.388], [2.096, 2.129, 6.724], [8.59, 2.023, 6.525], [4.134, 7.193, 12.319], [5.71, 4.23, 5.751], [5.738, 3.947, 9.016], [0.507, 3.075, 13.39], [1.128, 3.459, 16.431], [7.661, 0.765, 11.326], [2.253, 4.836, 11.408], [1.685, 7.072, 7.852], [0.053, 6.23, 6.114], [9.991, 10.393, 6.241], [1.025, 9.971, 6.466], [7.397, 4.66, 12.886], [6.66, 10.376, 8.703], [6.28, 5.552, 6.538], [3.852, 8.416, 7.507], [5.303, 1.534, 5.45], [3.381, 3.003, 6.298], [5.571, 2.79, 7.877], [1.128, 8.597, 5.638], [8.93, -0.238, 14.093], [5.718, 0.02, 5.898], [2.946, 6.941, 5.547], [2.79, 4.48, 18.175], [8.2, 8.813, 18.233], [6.324, 8.696, 21.655], [6.252, 9.774, 17.976], [8.467, 9.272, 16.222], [6.322, 3.449, 21.657], [6.921, 7.781, 14.575], [8.075, 3.123, 23.468], [8.074, 8.374, 23.468], [4.572, 4.564, 21.95], [4.384, 2.077, 19.192], [1.239, -0.463, 19.871], [9.675, 1.096, 19.424], [9.823, 8.697, 21.652], [1.081, 0.681, 23.415], [8.073, 9.812, 21.942], [2.93, 7.036, 15.427], [2.798, 0.844, 19.387], [6.563, 6.43, 15.872], [9.826, 0.723, 21.461], [4.575, 0.681, 23.414], [2.82, 3.45, 21.657], [8.57, 5.419, 15.537], [9.884, -0.432, 18.229], [4.574, 9.811, 21.943], [4.406, -0.468, 19.742], [1.071, 3.121, 23.475], [1.103, 6.052, 15.444], [6.032, 1.982, 17.366], [6.323, 5.973, 21.466], [2.823, 7.227, 23.047], [8.106, 4.867, 19.802], [2.823, 1.974, 23.042], [4.724, 3.658, 17.848], [9.824, 1.977, 23.043], [2.96, 1.424, 15.646], [0.99, 8.678, 18.334], [1.069, 8.374, 23.469], [1.073, 4.562, 21.95], [9.771, 6.11, 19.378], [2.751, 10.063, 17.672], [2.826, 0.727, 21.455], [7.989, -0.376, 19.853], [2.865, 6.106, 19.359], [4.569, 3.121, 23.471], [6.515, 6.044, 19.306], [4.507, 8.696, 17.933], [9.826, 3.446, 21.656], [8.066, 0.684, 23.412], [0.992, 4.756, 19.843], [1.079, 5.934, 23.419], [1.072, 9.813, 21.942], [9.895, 7.546, 17.888], [2.828, 5.977, 21.463], [2.822, 8.702, 21.66], [9.823, 5.973, 21.465], [8.075, 5.933, 23.421], [8.108, 7.385, 19.729], [6.303, 0.917, 19.223], [6.322, 0.724, 21.456], [4.574, 8.371, 23.468], [6.324, 7.225, 23.047], [3.992, 3.972, 15.955], [7.999, 2.023, 19.22], [9.824, 7.229, 23.044], [2.575, 7.435, 17.667], [7.023, 7.262, 17.544], [6.321, 1.976, 23.04], [8.075, 4.563, 21.948], [4.574, 5.93, 23.425], [1.043, 2.091, 18.946], [4.72, 4.807, 19.76], [6.989, 1.624, 15.891], [6.965, 3.123, 15.044], [8.167, 4.123, 14.342], [9.917, 3.68, 14.483], [1.124, 3.779, 18.281], [1.991, 3.489, 13.858], [6.135, 4.969, 17.544], [6.342, 0.226, 15.093], [10.355, 4.937, 15.946], [2.218, -0.094, 15.896], [2.59, 3.089, 15.454], [0.387, 1.48, 13.224], [6.473, 3.546, 11.938], [2.7, 8.896, 15.211], [1.125, 7.288, 19.74], [4.117, 6.639, 13.848], [10.173, 4.813, 17.735], [0.5, -0.138, 15.935], [7.447, 9.424, 14.637], [4.741, 7.293, 16.394], [8.74, 1.356, 16.273], [4.661, 7.296, 19.284]]}, "run_times": ["melt and quench of 2 cells with the learned potential PET-MAD, 64 runs (166 atoms): 2,075 to 5,449 s each on 4 vCPUs (AMD EPYC, Intel Xeon).", "r²SCAN relaxation, 128 runs (166 atoms): 101 to 726 s each on 16 vCPUs (AMD EPYC, Intel Xeon).", "HSE06 single point, 4 runs (166 atoms): 355 to 490 s each on 16 vCPUs (AMD EPYC)."]}